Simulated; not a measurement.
{"formula": "GeSiS4", "space_group": "I-4", "property": "pair of antisites", "of": {"defect": "Ge and Si on each other's sites", "charge": 0}, "method": {"name": "r²SCAN supercell, relaxed in a fixed cell", "program": "dft", "known_error": "It wasn't checked against measurement; in our tests larger cells changed it by up to 0.52 eV, and may change it by more where the two atoms aren't neighbours or leave their sites."}, "notes": ["Two nearby atoms of unlike elements, from among Ge and Si, were exchanged in a supercell of 60 atoms that repeats every 10.5 Å, and all atoms were relaxed in the fixed cell.", "Only the neutral defect was calculated, though in a crystal with a gap a charged one may cost less.", "The remaining notes are on the crystal's structure and ground state.", "The gap in r²SCAN is typically 20 to 30% too narrow, by our tests."], "values": {"energy_to_exchange_two_nearby_atoms_eV": 0.06}, "structure": {"cell": {"a": 5.616, "c": 8.853}, "sites": [["Ge", "2a", 0, 0, 0], ["Si", "2c", 0, 0.5, 0.25], ["S", "8g", 0.223, 0.2591, 0.1288]], "relaxed_in": "r²SCAN", "starting_structure": "a calculated one from the Alexandria database"}, "ground_state": {"method": "r²SCAN", "program": "dft", "energy_above_hull_meV_per_atom": 9, "magnetic_order": "none"}, "notes_on_the_results": {"notes": ["The pair is Ge–Si (3.58 Å), whose exchange takes 0.06 eV.", "The mean distance to the atoms that were nearest to each site goes from 2.23 to 2.14 Å with Si on Ge's site (4 S) and from 2.13 to 2.23 Å with Ge on Si's site (4 S).", "The crystal's gap in r²SCAN is 2.79 eV, and the swap leaves no level deep in it, and no free electrons or holes.", "A learned potential (PET-OMat) gave DFT its first guess, and found no other low minimum by pushing the atoms around this pair, leaving aside any in which it goes back."]}, "run_times": {"this_property": ["The learned potential PET-OMat, relaxations of a supercell with an antisite pair (60 atoms, 1 defect position): 39 s on 16 vCPUs (AMD EPYC).", "r²SCAN relaxation in a fixed cell (60 atoms, 4 k-points, 4 steps): 4 s on one H100 GPU.", "r²SCAN relaxation in a fixed cell (60 atoms, 4 k-points, 4 steps): 34 s on 4 vCPUs (Intel Xeon 6975P-C).", "r²SCAN single point, 5 runs: from 4 s (6 atoms, 40 k-points) to 73 s (60 atoms, 4 k-points, spin-polarised) on 4 vCPUs, summing to 3.6 min.", "Together these used 27 vCPU-minutes and 4 s of an H100.", "Its runs, timed or not, include those on the perfect crystal."]}}